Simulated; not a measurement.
{"formula": "(HBr)2(HI)", "space_group": "Cmc2_1", "property": "relaxed structure and formation energy", "method": {"name": "r²SCAN+rVV10", "program": "dft", "known_error": "On molecular and organic crystals with hydrogen in our tests, none with a Hubbard U, it put 14 formation energies 0.1 eV per atom below their measured enthalpies, and made volumes 5% too small, on average. Its competing phases and elements may have used any of our builds. Put on one zero, their energies agreed within 0.13 meV per atom in nine of ten, but about one magnetic run in fifty ended in another state."}, "notes": ["The values with spin–orbit coupling rest on a further run, with no atom moved. All the others leave it out.", "The hull is built from a list of measured and predicted phases of these elements, in the same method. Most of those were relaxed by a learned potential and then loosely by DFT, which in a few left the potential's cell as it was.", "The formation energy leaves out zero-point energy, which matters with so much hydrogen.", "The cohesive energy is relative to free atoms, and not to free molecules.", "A label such as H1 counts that element's sites, in the structure's order.", "Our list of phases has no other structure of this formula, so none was compared.", "In a crystal of molecules, the gap in r²SCAN+rVV10 was typically 35 to 45% narrower than by G₀W₀ in our tests.", "With spin–orbit coupling a gap in r²SCAN+rVV10 is usually too narrow, so it needn't be nearer the real one than the gap without."], "values": {"formation_energy_eV_per_atom": -0.166, "energy_above_hull_meV_per_atom": 10, "cohesive_energy_eV_per_atom": 2.07, "band_gap_eV": 3.95, "gap_is_direct": false, "least_direct_gap_eV": 4.08, "density_g_per_cm3": 3.34, "volume_Å3_per_atom": 24.0, "magnetic_order": "none", "formation_energy_with_spin_orbit_eV_per_atom": -0.161, "band_gap_with_spin_orbit_eV": 3.79, "least_direct_gap_with_spin_orbit_eV": 3.82, "dimensions_of_bonding": 0, "is_polar": true, "nearest_neighbours_Å": {"H–Br": 1.44, "H–I": 1.66}, "neighbours": {"H1": "1 I at 1.66 Å, facing 1 I at 2.43 Å (I–H···I 180°)", "H2": "1 Br at 1.44 Å, facing 1 Br at 2.50 Å (Br–H···Br 179°)", "I": "1 H at 1.66 Å", "Br": "1 H at 1.44 Å"}, "lowest_mixture_of_other_formulas": [{"formula": "HBr", "space_group": "Cmc2_1", "share_of_atoms": 0.667, "formation_energy_eV_per_atom": -0.264, "structure_is_from": "the Materials Project"}, {"formula": "H2", "space_group": "I4/mmm", "share_of_atoms": 0.167, "formation_energy_eV_per_atom": -0.004, "structure_is_from": "the Materials Project"}, {"formula": "I2", "share_of_atoms": 0.167}], "energy_above_that_mixture_meV_per_atom": 10}, "structure": {"cell": {"a": 18.532, "b": 5.556, "c": 5.594}, "sites": [["H", "4a", 0, 0.0501, 0], ["H", "8b", 0.172, 0.4343, 0.1093], ["I", "4a", 0, 0.2689, 0.7976], ["Br", "8b", 0.171, 0.2502, 0.2913]], "relaxed_in": "r²SCAN+rVV10", "before_relaxation": {"source": "a calculated one from the Alexandria database", "space_group": "Cmc2_1", "cell": {"a": 23.004, "b": 5.988, "c": 5.625}, "sites": [["H", "4a", 0, 0.0523, 0], ["H", "8b", 0.1713, 0.4499, 0.096], ["I", "4a", 0, 0.259, 0.8011], ["Br", "8b", 0.1713, 0.2832, 0.2868]]}}, "notes_on_the_results": {"notes": ["DFT reaches this structure both by itself and after a learned potential has taken the relaxation's first steps. No distortion of lower symmetry was looked for, except any that an order of spins or orbitals brings, so the crystal may be unstable against one.", "The strongest bonds, judged by their lengths, form separate HI and HBr groups, and the shortest contact between those is H–I at 2.43 Å. That joins two of one kind of part, and not parts of different kinds. Between atoms other than H it is I–I at 3.80 Å.", "The formation energy is relative to H₂ molecules, solid I₂ and solid Br₂.", "No moments survive from a start with parallel spins.", "The band gap is indirect, from the zone-boundary point k = (0.5, 0.5, 0.5) to the zone-boundary point k = (1, 0, 0). The least direct gap lies at Γ. Here k is in the reciprocal axes of the conventional cell."]}, "run_times": {"relaxation_and_ground_state": ["The learned potential PET-MAD, first guess at the structure, which DFT may not use (12 atoms): 17 s on 4 vCPUs (AMD EPYC).", "r²SCAN+rVV10 single point, 3 runs (12 atoms): from 9 s (24 k-points) to 30 s (32 k-points, spin-polarised) on 4 vCPUs (Intel Xeon), summing to 65 s.", "r²SCAN+rVV10 relaxation, 5 runs (12 atoms): from 15 s (24 k-points, 2 steps) to 40 s (36 k-points, 7 steps) on 4 vCPUs (Intel Xeon), summing to 2.3 min.", "r²SCAN+rVV10 relaxation (12 atoms, 189 k-points, 5 steps): 17 s on 16 vCPUs (Intel Xeon).", "r²SCAN+rVV10 single point with band energies (12 atoms, 36 k-points, bands at 47 k-points): 6 s on 16 vCPUs (Intel Xeon).", "r²SCAN+rVV10 single point with band energies, 3 runs (12 atoms, 36 k-points): from 10 s (bands at 7 k-points) to 24 s (bands at 33 k-points) on 4 vCPUs (Intel Xeon), summing to 46 s.", "r²SCAN+rVV10+SOC single point with band energies, 2 runs (12 atoms, 24 k-points): 11 s (bands at 11 k-points) and 20 s (with a search for the band edges over many further k-points) on 16 vCPUs (Intel Xeon).", "Together these used 32 vCPU-minutes."]}}